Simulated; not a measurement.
{"formula": "Sc2IrPd3Ge4", "space_group": "P-4m2", "property": "optical response and colour of a metal", "method": {"name": "r²SCAN", "program": "dft", "known_error": "In our tests on 21 metals, its reflectance near 633 nm missed the measured one by 4 percentage points in the median, but by 19 to 28 in copper, TiN and AuAl₂, and in an earlier test by 38 in VN."}, "notes": ["The spectrum is that of independent particles, without local fields or spin–orbit coupling. The free electrons' damping isn't calculated, but taken as 0.1 eV. The transitions between bands are smeared by 0.1 eV, and their lifetimes, which would smooth peaks and dips, are left out.", "A reflectance is a flat surface's at normal incidence, and the colour is that of its mirror reflection in daylight. They and ε are means over polarisations. The film is free-standing and has that mean ε, and the sunlight is AM1.5G. The sphere is far smaller than the wavelength, and a value for a range is a mean over photon energy.", "The lowest plasmon is taken as the first energy at which ε₁ rises through zero with an ε₂ under 2, or under 5 if that zero is sharp. The strongest peak of energy loss can lie far higher. Over 8 eV ε₁ often grazes zero, so the plasmon can be many eV wide, and another zero could have counted. Its energy hasn't been tested against measurement."], "structure": {"cell": {"a": 3.941, "c": 11.051}, "sites": [["Sc", "2g", 0, 0.5, 0.2276], ["Pd", "1a", 0, 0, 0], ["Pd", "2g", 0, 0.5, 0.6472], ["Ir", "1b", 0.5, 0.5, 0], ["Ge", "1c", 0.5, 0.5, 0.5], ["Ge", "1d", 0, 0, 0.5], ["Ge", "2g", 0, 0.5, 0.8629]], "relaxed_in": "r²SCAN", "starting_structure": "a guess, made by putting other elements into a known structure and scaling its cell"}, "values": {"unscreened_plasma_energy_of_free_electrons_eV": 4.05, "least_unscreened_plasma_energy_over_polarisations_eV": 3.87, "polarisation_of_plasmon_and_onset": "none, as they are those of the mean ε", "lowest_plasmon_eV": 16.89, "interband_onset_eV": null, "reflectance_percent": {"450 nm": 50, "550 nm": 56, "633 nm": 57, "650 nm": 57}, "permittivity_at_633_nm": {"ε1": -2.1, "ε2": 21}, "interband_ε2": {"0.5 eV": 37, "0.75 eV": 33, "1 eV": 27, "1.25 eV": 33, "1.5 eV": 30, "2 eV": 20, "3 eV": 12, "5 eV": 7.6}, "plasmonic_quality_−ε1/ε2_at_633_nm": 0.1, "colour_CIELAB": {"L*": 79, "a*": 0, "b*": 5, "C*": 5}, "sunlight_absorbed_by_an_opaque_piece_percent": 42, "daylight_through_a_10_nm_film_percent": 24, "width_of_hyperbolic_range_eV": 0.0, "absorption_of_a_small_sphere_in_water_um2_per_um3": {"400 to 700 nm": 17, "700 to 1350 nm": 5.0}, "mean_interband_ε2_from_800_to_2500_nm": 31}, "ground_state": {"method": "r²SCAN", "program": "dft", "energy_above_hull_meV_per_atom": 130, "magnetic_order": "none"}, "notes_on_the_results": {"notes": ["The free electrons' plasma energy is 4.05 eV (4.1 across c and 3.9 along c). The mean ε₁ first rises through zero at 0.97 eV, but with an ε₂ of 28 that is too damped to count as a plasmon. The lowest zero that is sharp, or has little loss, is the plasmon at 16.89 eV.", "The mean ε₂ of the transitions between bands is already over 1 at 0.3 eV, the lowest energy that is looked at, so no onset is given. A clear window, in which it stays under 1 just above the plasmon, is looked for only where the plasmon lies under 5 eV.", "At 633 nm, by axis, ε is −3.8 + 20i across c and 1.3 + 23i along c. Depending on the polarisation, it reflects 57% across c and 55% along c, a contrast of 3 points by the unrounded values.", "The absorption of a small sphere of it in water has no strong, clear peak between 0.5 and 5 eV, but rises to 59 μm² per μm³ by 5 eV. The sphere's plasmon needs ε₁ near −3.5 and a small ε₂.", "From 3.95 eV to 5.19 eV, ε₁ is negative for one polarisation and positive for another, and that is the widest of several such stretches. But to count as hyperbolic it has to be larger in size than ε₂ in both, and no such range is 0.05 eV wide. Within that stretch it comes nearest at 4.76 eV, where ε is 0.63 + 7.8i across c and −1.1 + 7.3i along c."]}, "run_times": {"this_property": ["r²SCAN single point with independent-particle optics (10 atoms, 384 k-points, 192-point k-mesh for the optics, 158 bands, k·p interpolation between the k-points): 2.1 min on 4 vCPUs (AMD EPYC)."]}}